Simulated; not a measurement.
{"formula": "Na3Mn(CO3)(PO4)", "space_group": "P2_1/m", "property": "relaxed structure and formation energy", "method": {"name": "r²SCAN+U (U = 1.7 eV on Mn)", "program": "dft", "known_error": "On oxides and halides with a U in our tests, it missed measured formation enthalpies by 0.03 eV per atom and volumes by 1% on average. Its competing phases and elements may have used any of our builds. Put on one zero, their energies agreed within 0.13 meV per atom in nine of ten, but about one magnetic run in fifty ended in another state."}, "notes": ["A learned potential took the relaxation's first steps, and DFT finished it. No distortion of lower symmetry was looked for, except any that an order of spins or orbitals brings, so the crystal may be unstable against one.", "The hull is built from a list of measured and predicted phases of these elements, in the same method. Most of those were relaxed by a learned potential and then loosely by DFT, which in a few left the potential's cell as it was.", "The energies of the metals with a U, and of O₂, F₂ and Cl₂, each have a shift that is fitted to measured formation enthalpies.", "A label such as Na1 counts that element's sites, in the structure's order.", "The formation energy is relative to bcc Na, Mn's fitted energy, graphite, black P (measured enthalpies usually start from red P or else from white P, which lies higher) and O₂'s fitted energy.", "Our list of phases has no other structure of this formula, so none was compared.", "Its gap is called direct or indirect in the zone of the magnetic cell, which is twice as large as the crystal's primitive cell and folds its bands.", "In our tests on oxides of divalent Mn or Ni, the gap in r²SCAN with a U was mostly too narrow, by up to 1.8 eV.", "r²SCAN+U can choose the wrong magnetic order, or give one to a crystal that really has none."], "values": {"formation_energy_eV_per_atom": -2.254, "energy_above_hull_meV_per_atom": 0, "band_gap_eV": 3.86, "gap_is_direct": false, "least_direct_gap_eV": 3.89, "density_g_per_cm3": 3.0, "volume_Å3_per_atom": 11.87, "magnetic_order": "antiferromagnetic", "kind_of_order_is_decided_in_this_method": true, "net_moment_μB_per_formula_unit": 0.0, "dimensions_of_bonding": 3, "is_polar": false, "nearest_neighbours_Å": {"C–O": 1.28, "P–O": 1.54, "Mn–O": 2.09, "Na–O": 2.31}, "neighbours": {"Na1": "6 O at 2.34 to 2.67 Å", "Na2": "7 O at 2.31 to 2.82 Å [distorted NaO₇ pentagonal bipyramid]", "Mn": "6 O at 2.09 to 2.34 Å", "C": "3 O (1 at 1.28 and 2 at 1.29 Å)", "P": "4 O (3 at 1.54 and 1 at 1.55 Å)", "O1 and O3": "1 P at 1.54 to 1.55 Å, 1 Mn at 2.09 to 2.14 Å and 2 Na at 2.33 to 2.39 Å", "O2 and O5": "1 C at 1.29 Å, 1 Mn at 2.34 Å and 3 Na at 2.34 to 2.52 Å", "O4": "1 C at 1.28 Å and 4 Na (2 at 2.31, 1 at 2.45 and 1 at 2.67 Å)", "O6": "1 P at 1.54 Å, 1 Mn at 2.16 Å (P–O–Mn 133°) and 3 Na (1 at 2.45, 1 at 2.49 and 1 at 2.82 Å)"}, "shortest_distances_of_other_pairs_Å": {"Na–C": 2.85, "Na–P": 2.96, "Na–Mn": 3.09, "Na–Na": 3.36}, "lowest_mixture_of_other_formulas": [{"formula": "NaMnPO4", "space_group": "Pnma", "share_of_atoms": 0.538, "formation_energy_eV_per_atom": -2.485, "structure_is_from": "the Materials Project"}, {"formula": "Na2CO3", "space_group": "C2/m", "share_of_atoms": 0.462, "formation_energy_eV_per_atom": -1.949, "structure_is_from": "the Materials Project"}], "energy_above_that_mixture_meV_per_atom": -16}, "measured": ["Measured at an unlisted temperature: a = 5.163 Å, b = 6.741 Å, c = 8.997 Å and β = 90.16° (Kurova et al., Soviet Physics Doklady 25, 156, 1980; COD 9011899). The relaxed volume is 1.4% smaller. In the measured cell, the relaxed fractional coordinates put every atom within 0.05 Å of its measured place.", "Measured: density 2.9 g/cm³ (sidorenkite).", "Measured: density 2.98 g/cm³ (sidorenkite, single crystal, calculated from X-ray cell).", "Measured: volume 12.01 Å³/atom (300 K, diffraction).", "Measured: volume 12.04 Å³/atom (diffraction)."], "structure": {"cell": {"a": 5.116, "b": 6.726, "c": 8.972, "beta": 90.33}, "sites": [["Na", "2e", 0.2394, 0.25, 0.4174], ["Na", "4f", 0.247, 0.5005, 0.7579], ["Mn", "2e", 0.7771, 0.25, 0.8626], ["C", "2e", 0.7371, 0.25, 0.5611], ["P", "2e", 0.3004, 0.25, 0.0897], ["O", "2e", 0.1779, 0.25, 0.9326], ["O", "2e", 0.5301, 0.25, 0.6427], ["O", "2e", 0.6019, 0.25, 0.0728], ["O", "2e", 0.7176, 0.25, 0.4183], ["O", "2e", 0.9639, 0.25, 0.6246], ["O", "4f", 0.2186, 0.0661, 0.1813]], "relaxed_in": "r²SCAN+U (U = 1.7 eV on Mn)", "before_relaxation": {"source": "a measured one from the Crystallography Open Database", "space_group": "P2_1/m", "cell": {"a": 5.163, "b": 6.741, "c": 8.997, "beta": 90.16}, "sites": [["Na", "2e", 0.2385, 0.25, 0.4178], ["Na", "4f", 0.2487, 0.5022, 0.7591], ["Mn", "2e", 0.7799, 0.25, 0.8624], ["C", "2e", 0.7345, 0.25, 0.5605], ["P", "2e", 0.2989, 0.25, 0.0875], ["O", "2e", 0.174, 0.25, 0.9316], ["O", "2e", 0.5317, 0.25, 0.643], ["O", "2e", 0.5965, 0.25, 0.0694], ["O", "2e", 0.7157, 0.25, 0.4195], ["O", "2e", 0.9616, 0.25, 0.6233], ["O", "4f", 0.2183, 0.0655, 0.179]]}}, "notes_on_the_results": {"notes": ["Through its 6 O, Na1 shares edges with 6 Na, 2 C and 1 P, and corners with 2 Na (Na–O–Na 180°) and 4 Mn. Through its 7 O, Na2 shares faces with 1 Na and 1 Mn, edges with 4 Na, 1 Mn and 1 P, and corners with 2 Na, 1 Mn, 3 C and 2 P. Through its 6 O, Mn shares faces with 2 Na, edges with 2 Na and 1 C, and corners with 6 Na and 4 P. Through its 3 O, C shares edges with 2 Na and 1 Mn, and corners with 6 Na. Through its 4 O, P shares edges with 3 Na, and corners with 4 Na and 4 Mn.", "The relaxed crystal is itself among the listed phases, one from the Materials Project, and the Materials Project or the COD lists a sample in its space group.", "Occupations of the d shells' natural orbitals, out of 1 for each spin, with U = 1.7 eV on Mn: Mn, majority 1.00 × 3, 0.99 × 2 and minority 0.09, 0.08, 0.03 × 2, 0.02."]}, "run_times": {"relaxation_and_ground_state": ["The learned potential PET-OMat, first guess at the structure, which DFT may not use (26 atoms): 14 s on 4 vCPUs (AMD EPYC).", "r²SCAN+U single point, 16 runs (spin-polarised): from 8 s (26 atoms, 36 k-points, light settings) to 48 s (52 atoms, 72 k-points) on 16 vCPUs (AMD EPYC), summing to 4.0 min.", "r²SCAN+U relaxation (26 atoms, 36 k-points, spin-polarised, 6 steps): 16 s on 16 vCPUs (AMD EPYC).", "r²SCAN+U single point with band energies, 2 runs (52 atoms, 72 k-points, spin-polarised): 66 s (bands at 30 k-points) and 1.8 min (bands at 89 k-points) on 16 vCPUs (AMD EPYC).", "Together these used 1.9 vCPU-hours."]}}